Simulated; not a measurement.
{"formula": "In2Se3", "space_group": "P6_1", "property": "band gap", "method": {"name": "HSE06, without phonons or spin–orbit coupling, but for the values that name the coupling", "program": "dft", "known_error": "In our tests on 150 semiconductors to which it gave 1 to 4 eV, HSE06 missed the measured gap by 0.3 eV on average, and was up to about 1 eV too narrow in ionic ones."}, "notes": ["In our tests on 16 gaps under 4 eV, HSE06 with the coupling was 0.2 eV narrower than measured on average, and it can be 1 eV narrower in an ionic crystal."], "values": {"band_gap_eV": 1.95, "gap_type": "direct", "valence_top_at": "Γ", "conduction_bottom_at": "Γ", "least_direct_gap_eV": 1.95, "band_gap_with_spin_orbit_eV": 1.87}, "measured": ["The measured band gap is 1.92 eV, at room temperature, by cathodoluminescence, on a polycrystalline film, taken here to be of the form with space group P6_1 (Chaiken et al., arXiv:cond-mat/0303369, 2003).", "The measured optical gap is 1.87 eV, at an unstated temperature, from a Tauc plot of absorption, on a film, taken here to be of the form with space group P6_1 (Li et al., arXiv:2009.12885, 2020).", "A measured gap includes the effects of vibrations and of spin–orbit coupling, which usually narrow it, and an optical one is lower again by the exciton's binding. Where the gap is indirect, a value that isn't said to be direct or indirect may be the lowest direct gap.", "A measured optical gap includes the effect of vibrations, which usually narrow it, by as much as 1 eV in the widest gaps. The exciton's binding lowers it too, and only some calculations include that. It can lie above a calculated one where the gap is indirect or forbidden, or where it is read from a Tauc plot, which depends on the kind of transition that is assumed.", "Measured: band gap 2.0 eV (γ, approximate).", "Measured: band gap 1.81 eV (γ)."], "structure": {"cell": {"a": 7.192, "c": 19.346}, "sites": [["In", "6a", 0.0096, 0.3109, 0], ["In", "6a", 0.0167, 0.6717, 0.1389], ["Se", "6a", 0.0305, 0.6643, 0.3514], ["Se", "6a", 0.0418, 0.6946, 0.0029], ["Se", "6a", 0.0748, 0.346, 0.1462]], "relaxed_in": "r²SCAN+rVV10", "starting_structure": "a measured one from the Crystallography Open Database"}, "ground_state": {"method": "r²SCAN+rVV10", "program": "dft", "energy_above_hull_meV_per_atom": 0, "band_gap_eV": 1.5, "magnetic_order": "none"}, "notes_on_the_results": {"notes": ["The gap with spin–orbit coupling is HSE06's, less the 0.08 eV that the coupling takes from the gap in r²SCAN on this structure."]}, "run_times": {"this_property": ["HSE06 single point (30 atoms, 18 k-points): 49 s on 32 vCPUs (AMD EPYC).", "r²SCAN single point (30 atoms, 32 k-points): 40 s on 4 vCPUs (AMD EPYC).", "r²SCAN single point (30 atoms, 54 k-points): 18 s on 16 vCPUs (AMD EPYC).", "r²SCAN single point with band energies, 2 runs (30 atoms, 32 k-points): 18 s (bands at 3 k-points) and 28 s (bands at 30 k-points) on 16 vCPUs (AMD EPYC).", "r²SCAN+SOC single point with band energies (30 atoms, 32 k-points, with a search for the band edges over many further k-points): 3.3 min on 16 vCPUs (AMD EPYC).", "Together these used 98 vCPU-minutes.", "Of these, the runs added for a study of the band edges with spin–orbit coupling (methods run: r²SCAN, r²SCAN+SOC) used 72 vCPU-minutes.", "A calculation may also rest on runs that weren't added for it."]}}